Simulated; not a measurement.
{"formula": "AcRh2Sn", "space_group": "R-3m", "property": "electric field gradients and quadrupole couplings", "method": {"name": "r²SCAN", "program": "dft", "known_error": "In our tests on 74 crystals, 83 quadrupole couplings of various elements lay typically 10% from the measured ones, and within 25% four times in five, though small ones can be far off."}, "notes": ["The gradients are for atoms at rest. Vzz is the tensor's principal value of largest size.", "Spin–orbit coupling is left out, which can move the gradients at and beside Sn. In our tests it moved some heavy elements' by next to nothing, and Bi's in Bi₂Se₃ by over half.", "We haven't compared a gradient at Ac with measurement, so the known error doesn't cover it."], "caution": "Some of these results are doubtful; see the notes after them.", "values": {"sites": {"Ac": {"Vzz_1e21_V_per_m2": -37.7, "asymmetry": 0.0, "Vzz_axis": "along c (towards a neighbouring Rh)"}, "Rh": {"Vzz_1e21_V_per_m2": 8.02, "asymmetry": 0.0}, "Sn": {"Vzz_1e21_V_per_m2": 15.7, "asymmetry": 0.0}}}, "structure": {"cell": {"a": 4.54, "c": 15.426}, "sites": [["Ac", "3a", 0, 0, 0], ["Rh", "6c", 0, 0, 0.2024], ["Sn", "3b", 0, 0, 0.5]], "relaxed_in": "r²SCAN", "starting_structure": "a calculated one from the Alexandria database"}, "ground_state": {"method": "r²SCAN", "program": "dft", "energy_above_hull_meV_per_atom": 0, "magnetic_order": "none"}, "notes_on_the_results": {"notes": ["At Rh and Sn, a coarser mesh of k-points may change the gradient by up to a quarter, or by 0.04 × 10²¹ V/m² where it is small."]}, "run_times": {"this_property": ["r²SCAN single point with electric field gradients, 2 runs (4 atoms): 17 s (5,324 k-points) and 35 s (12,800 k-points) on 16 vCPUs (Intel Xeon)."]}}